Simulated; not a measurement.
{"formula": "In3HfF7", "space_group": "Cm", "property": "dielectric response", "method": {"name": "r²SCAN perturbation theory, at 0 K", "program": "dft"}, "notes": ["The indices and the reflectance, at normal incidence, hold well below the gap and above the vibrations, and the polarisability is by Clausius and Mossotti's relation. A single permittivity is a mean over directions, and the single index and the reflectance follow from the mean electronic permittivity. The principal indices are listed lowest first, and the birefringence is their spread.", "Tensors have x along a and y in the plane of a and b, and a Born tensor is that of the atom at its site's listed position, with a row for each direction of the field. An element's sites are numbered in the structure's order.", "The listed frequencies are harmonic, at Γ and transverse, with each degenerate set given once, and a negative one is imaginary. Stability away from Γ wasn't calculated.", "The values leave out spin–orbit coupling.", "The remaining notes are on the crystal's structure and ground state.", "The gap of a halide in r²SCAN is typically 25 to 35% too narrow, by our tests."], "caution": "Some of these results are doubtful; see the notes after them.", "values": {"static_permittivity": null, "electronic_permittivity": 3.43, "ionic_permittivity": null, "refractive_index": 1.85, "principal_refractive_indices": [1.75, 1.868, 1.93], "birefringence": 0.179, "reflectance_below_the_gap": 0.089, "electronic_polarisability_Å3_per_formula_unit": 23.4, "static_permittivity_tensor": null, "electronic_permittivity_tensor": [[3.26, 0, -0.3], [0, 3.49, 0], [-0.3, 0, 3.53]], "born_charges_e": [{"site": "In1", "mean": 1.85, "tensor": [[2.12, 0, -0.2], [0, 1.65, 0], [-0.51, 0, 1.77]]}, {"site": "In2", "mean": 1.8, "tensor": [[1.61, 0.02, -0.01], [0.02, 1.74, 0.06], [0.03, 0.25, 2.05]]}, {"site": "Hf", "mean": 5.12, "tensor": [[4.76, 0, -0.37], [0, 5.36, 0], [-0.13, 0, 5.23]]}, {"site": "F1", "mean": -1.61, "tensor": [[-0.84, 0, 0.92], [0, -1.57, 0], [0.95, 0, -2.43]]}, {"site": "F2", "mean": -1.57, "tensor": [[-1.46, 0, 0.52], [0, -1.54, 0], [0.33, 0, -1.69]]}, {"site": "F3", "mean": -1.45, "tensor": [[-2.49, 0, 0.46], [0, -0.76, 0], [0.65, 0, -1.09]]}, {"site": "F4", "mean": -1.52, "tensor": [[-1.58, 0.19, -0.33], [0.13, -1.33, 0.71], [-0.35, 0.64, -1.64]]}, {"site": "F5", "mean": -1.45, "tensor": [[-1.07, 0.12, -0.32], [0.12, -1.98, 0.56], [-0.33, 0.68, -1.3]]}], "infrared_active_frequencies_cm-1": [-50, 30, 32, 47, 50, 59, 68, 70, 74, 81, 88, 116, 119, 123, 128, 132, 169, 185, 196, 200, 214, 227, 232, 253, 413, 416, 443, 480, 495, 583], "permittivity_that_each_adds": null, "other_optical_frequencies_cm-1": [], "highest_polar_longitudinal_frequency_cm-1": 584}, "structure": {"cell": {"a": 8.403, "b": 8.125, "c": 7.126, "beta": 115.85}, "sites": [["In", "2a", 0, 0, 0], ["In", "4b", 0.0186, 0.2328, 0.5339], ["Hf", "2a", 0.5447, 0, 0.1023], ["F", "2a", 0.018, 0, 0.3307], ["F", "2a", 0.4137, 0, 0.2831], ["F", "2a", 0.6963, 0, 0.9519], ["F", "4b", 0.197, 0.3234, 0.3047], ["F", "4b", 0.3905, 0.1781, 0.9299]], "relaxed_in": "r²SCAN", "starting_structure": "a calculated one from the Alexandria database"}, "ground_state": {"method": "r²SCAN", "program": "dft", "energy_above_hull_meV_per_atom": 56, "magnetic_order": "none"}, "notes_on_the_results": {"notes": ["Light that passes straight through the layers has indices of 1.798 and 1.868, which differ by 0.070.", "The static permittivity is too unsure to count as a result. A vibration at Γ is imaginary, at 50i cm⁻¹, so in r²SCAN the crystal would distort, unless zero-point motion or heat holds it. The ions' response holds only at a minimum. Moving the atoms along the vibration at 50i cm⁻¹ would lower the space group to P1. From the electrons and the real vibrations alone, the static permittivity would be 31.4 along b, and from 12.8 to 18.2 in the plane of a and c, with a mean of 20.8. That leaves out a polar vibration that came out imaginary or at zero, so a real crystal's value may be far higher for a field along that vibration's dipole.", "The lowest optical vibration's kinetic energy is 96% F, and the highest one's 99% F.", "By site, the lowest vibration's kinetic energy is 62% F5 and 21% F4.", "The remaining notes are on the crystal's structure and ground state.", "The crystal's relaxation moved far from the starting structure."], "on_the_method": {"known_error": "In our tests against measurements, in r²SCAN, electronic permittivities under 5, in transition metals' compounds, were typically 10% off (4 crystals)."}}, "run_times": {"this_property": ["r²SCAN DFPT Γ-point phonons, permittivity and Born charges with their ground state (11 atoms, 45 k-points, further k-points of its own for the field's response): 32 s on 16 vCPUs (AMD EPYC)."]}}